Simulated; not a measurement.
{"formula": "V2OF5", "space_group": "P1", "property": "refractive index and optical absorption", "method": {"name": "r²SCAN+U by independent particles, moved to HSE06's gap, without excitons, local fields, phonons or spin–orbit coupling", "program": "dft", "known_error": "We have no test on magnets, and in our tests on 54 other crystals with direct gaps over 1.2 eV, it missed the refractive index measured below the gap by 3% on average."}, "notes": ["The onsets share the error of HSE06's gap. In our tests on seven magnetic oxides of Ti or V, HSE06's gap was 0.9 to 2.2 eV wider than the measured one.", "Coordinates of k are in the reciprocal axes of the conventional cell.", "The remaining notes are on the crystal's structure and ground state.", "In our tests on five chlorides and bromides, the gap in r²SCAN with a U was up to 1.5 eV too narrow. We have tested no fluoride, whose gap may be several eV too narrow.", "r²SCAN+U can choose the wrong magnetic order, or give one to a crystal that really has none."], "caution": "Some of these results are doubtful; see the notes after them.", "structure": {"cell": {"a": 5.137, "b": 5.326, "c": 12.572, "alpha": 88.12, "beta": 89.51, "gamma": 61.28}, "sites": [["V", "1a", 0, 0, 0], ["V", "1a", 0.0073, 0.0062, 0.4883], ["V", "1a", 0.2976, 0.3724, 0.1596], ["V", "1a", 0.3248, 0.3466, 0.6648], ["V", "1a", 0.6417, 0.6897, 0.333], ["V", "1a", 0.6885, 0.6628, 0.821], ["O", "1a", 0.0941, 0.656, 0.0844], ["O", "1a", 0.2467, 0.8818, 0.3903], ["O", "1a", 0.9312, 0.5388, 0.7254], ["F", "1a", 0.064, 0.4758, 0.2861], ["F", "1a", 0.1288, 0.1323, 0.1195], ["F", "1a", 0.1874, 0.2234, 0.5468], ["F", "1a", 0.2582, 0.685, 0.5854], ["F", "1a", 0.387, 0.8237, 0.9413], ["F", "1a", 0.3938, 0.0069, 0.7453], ["F", "1a", 0.4619, 0.4734, 0.7838], ["F", "1a", 0.542, 0.5281, 0.2167], ["F", "1a", 0.5826, 0.0137, 0.2486], ["F", "1a", 0.6034, 0.1868, 0.0534], ["F", "1a", 0.7106, 0.3528, 0.4174], ["F", "1a", 0.7364, 0.1431, 0.6116], ["F", "1a", 0.7777, 0.8183, 0.4513], ["F", "1a", 0.8486, 0.8959, 0.8807], ["F", "1a", 0.9141, 0.3657, 0.9243]], "relaxed_in": "r²SCAN+U (U = 1 eV on V)", "starting_structure": "a calculated one from the Materials Project"}, "values": {"refractive_index_at_long_wavelengths": 1.82, "electronic_permittivity": 3.33, "refractive_index_at_589_nm": 1.94, "refractive_index_at_589_nm_by_polarisation": {"at 40° from a": 1.69, "at 47° from b": 1.93, "at 50° from a": 2.16}, "birefringence_at_long_wavelengths": 0.352, "birefringence_at_589_nm": 0.473, "abbe_number": 7.4, "onset_of_direct_absorption_at_1_per_μm_eV": 2.95, "onset_above_band_gap_eV": 0.16, "onset_of_direct_absorption_at_10_per_μm_eV": 3.11, "direct_absorption_at_589_nm_per_μm": 0, "efficiency_of_an_ideal_solar_cell_0.5_μm_thick_by_direct_absorption_percent": 5.1}, "ground_state": {"method": "r²SCAN+U", "program": "dft", "energy_above_hull_meV_per_atom": 0, "magnetic_order": "ferromagnetic", "kind_of_order_is_decided_in_this_method": false}, "notes_on_the_results": {"notes": ["Every transition is moved up by 1.50 eV, which makes the least direct gap 2.89 eV, as in HSE06. The band gap in HSE06 is 2.78 eV, and without phonons nothing is absorbed between the two.", "The transition across r²SCAN+U's least direct gap, at a point near k = (0.28, −0.03, 0.05), is forbidden or nearly so: its Kane energy 2|p|²/m is under 0.01 eV. No transition at that point up to 3.0 eV higher has a mean Kane energy of 1 eV.", "The polarisations' onsets lie close together: their spread, from where one reaches 1 per μm to where all do, is 0.05 eV.", "Up to 10 eV, the mean ε₂, smoothed by 0.1 eV, has peaks of 6.0 at 3.6 eV, 1.6 at 6.4 eV and 2.6 at 7.5 eV.", "Sunlight (AM1.5G) offers 3.2 mA/cm² above the band gap of 2.78 eV, of which a film 500 nm thick on a mirror, with no reflection at its front, absorbs 2.2 by direct transitions. With only the radiative loss of a perfect absorber with that gap, a film's efficiency would be 5.1%. That is as uncertain as the absorption near the edge.", "The shift exceeds the gap that it corrects, so the strength of the absorption near the edge is uncertain. Where that absorption is strong, the index is uncertain too, even at long wavelengths. In a magnet one shift for all transitions is crude, and those within an ion's own shell, which colour many such crystals, are missing.", "The remaining notes are on the crystal's structure and ground state.", "The magnetic order is undecided, since the lowest states are too close to rank with confidence.", "The gap depends on the order: in r²SCAN+U and on the same k-points, another state, with a net moment of 1.0 μB per formula unit, has a gap that is 0.12 eV wider."]}, "run_times": {"this_property": ["HSE06 single point with band energies (24 atoms, 24 k-points, bands at 6 k-points, spin-polarised): 2.5 min on 16 vCPUs (AMD EPYC).", "r²SCAN+U single point with independent-particle optics (24 atoms, 140 k-points, 70-point k-mesh for the optics, 203 bands, k·p interpolation between the k-points, spin-polarised): 2.8 min on 16 vCPUs (AMD EPYC).", "r²SCAN+U single point with independent-particle optics (24 atoms, 140 k-points, 1 k-point for the optics, 61 empty bands, spin-polarised): 4.9 min on 16 vCPUs (AMD EPYC).", "Together these used 2.7 vCPU-hours."]}}